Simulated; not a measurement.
{"film": "Mo3Si", "face": "Mo₃Si(110)", "precursor": "MoI4", "co_reactants": ["SiH2I2"], "about": "A calculated cycle of thermal atomic layer deposition (ALD), in growth on one face of the film itself, so it says nothing of nucleation on another material. Its values are calculated, and use a measurement only where they say so. The precursor and the process may never have been tried, and volatility wasn't calculated. * marks an adsorbed species, (g) a gas and (s) a solid. Formulas show which atoms are joined, and no multiple bonds.", "caveat": "In rev-vdW-DF2's tests of this slab with Cl, CO and an adatom, a finer k-mesh than the energies' moved an energy of adsorption by up to 0.008 eV (0.5%), a wider cell (where the site was the same) by 0.005 eV (0.3%), and more held layers by 0.05 eV (3.1%), where the percentages are of those energies' mean size.", "series": ["Thermal ALD on Mo₃Si(110) with SiH2I2, in which the metal's precursor changes", "Thermal ALD on Mo₃Si(110) from MoI4, in which the co-reactant changes", "Thermal ALD from MoI4 and SiH2I2, in which the film or its face changes"], "conditions": "MoI4 at 10 Pa for 2 s, then SiH2I2 at 100 Pa for 10 s, each followed by 5 s in vacuum.", "method": {"slab": "The slab was cut from the crystal at rev-vdW-DF2's lattice (a = 4.891 Å), and is 6.7 Å thick, with its lowest 44% of atoms held and Si outermost. In rev-vdW-DF2 it had the lowest surface energy of 15 endings of 5 low-index faces that aren't polar, each in its smallest cell, at chemical potentials midway between those of the film's equilibria with its two neighbouring solids.", "dft": "Plane-wave PAW DFT in our DFT code. Each adsorbed fragment and each step was calculated alone on a slab about 11 to 14 Å wide. Learned potentials proposed poses and paths, and rev-vdW-DF2 gave the structures and the adsorbates' harmonic vibrations. r²SCAN+rVV10, optB88-vdW and RPBE are single points on those. optB88-vdW is close kin to rev-vdW-DF2, so their agreement shows little. RPBE has no dispersion, and can leave a molecule unbound on those structures, which acts as a false barrier to its landing, so its kinetics means little for bulky precursors.", "network": "The steps were listed by rule: the loss of each ligand, the scissions of small fragments, chosen transfers of H and of ligands, and the ways to volatile products. A step outside that list may be faster. A metal complex or silane that any of our cycles doses is taken only in the pose in which it lands, even where a step makes it on the face. Some have a form that is lower by 0.2 to about 2 eV, so such a step can be far too slow.", "rates": "Harmonic transition-state theory, on the adsorbates' own modes less a saddle's lowest, with those under 50 cm⁻¹ raised to that, and ideal gases with their full entropy. There's no tunnelling, and equivalent paths count once. Diffusion and a molecule's landing in its adsorbed state are assumed to have no barrier. An atom joins or leaves a solid, with no barrier, as a bare adatom. On a flat face a lone one usually lies well above the solid, so the last ligand may leave more easily at a real step or island. A metal atom can also do so with one of the face's O, as at a kink, and in a further run with one halogen. Either can give etching, which may or may not be real. Where DFT's layers of a compound film's own elements, or of Al or Zn, gather into islands, atoms also pass straight between those and the solids, which can speed etching as well as growth, though a step's values are a lone adatom's. Other atoms first have to leave theirs.", "simulation": "Our own mean-field rate equations, with 15 sites a nm² and nothing fitted to measurements, ran from the clean face for up to 100 cycles. Residues can go on building up for thousands, so even a growth that isn't marked as still changing may later fall, or stop. By-products never return, one with a metal, Si or B but no C or H leaves no faster than its vapour pressure in that functional allows (where it isn't also a reactant, and the calculated solids and 100 Pa of O2 can make it up; RPBE's is often many powers of ten above the others', and can give false etching), and the face keeps its structure. In a cycle, residues stay on top and block the face, and a solid that their chemical potentials favour is only noted. The precursor was also run by itself, on the steps that all its cycles on this face share, and once more with its metal's carbides, nitrides, oxides and phosphides free to grow and one atomic layer of the film within reach. Any carbon of its own can also become graphite, with no barrier, in a third such run, and in no other. In those three its own O, and its N except on a nitride, are crowded as its other fragments are. No other solid has a surface of its own, so the model can miss the growth of an oxide that ends a real window. The cycles ended sooner only where they repeated exactly, or were very slow to integrate. Any others are marked as still changing if their deposit varied by over 5% plus 0.005 atoms a nm² in the last 30, unless they swing. A swing's mean can depend on the time steps. The metal and each calculated compound of the film's two elements can grow, with no barrier to nucleation or to mixing, though a bare metal atom reaches a compound only through its pure solid, and one atomic layer of the earlier film can react in each cycle, or in the whole of a reactant's run by itself. Many windows rest on that depth. Si or B that nothing takes up stays adsorbed, so its dose limits itself by assumption. Bare foreign adatoms that are under 1e-20 a site name no solid, unless the face also holds islands of them, or bare carbon chains.", "crowding": "A fragment's binding weakens as in DFT's layers of it, or of one with the same two or more atoms other than H, and steeply beyond the densest, which a small cell can make too sharp for a large ligand. Any other, and NH3, is raised by the layer's spreading pressure times its van der Waals footprint, and if it's volatile by at most its binding. Any attraction in DFT's layers is left out, unless single atoms gather into islands. A gas with a calculated vapour pressure counts as volatile above 1e-4 Pa, a sharp switch that can itself start or stop the growth. Only this cycle's own layers lend their curves, so another cycle on this face may crowd the same fragment differently. A molecule that may lie on top of the layer takes almost no room, so one that evaporates slowly can pile up past a layer. A metal complex's saddle is raised as its reactants are, and any other by the mean of its two sides. There are no hydrogen bonds between unlike species, so NH3 and H2O are hindered too much. In 5678 of our rev-vdW-DF2 calculations of a fragment or a saddle in a layer of another, made after this rule was chosen, the mean rise was 0.52 eV, and 0.80 eV by this rule, whose mean error was 0.50 eV (77% of the rises' mean size). 40% of those layers were of O, CO, Cl or F, and 75% on pure metals. A full layer can jam, since a step's products need their whole size in it, which can give a false lack of growth. Growth can be very sensitive to those sizes: making one residue 7% smaller cut one cycle's a hundredfold, and giving fragments that differ only in H their own sizes, in place of one, moved some onsets by over 200 K, in several functionals alike. The model also assumes that H crowds only H, that bare metal atoms crowd only each other, that a co-reactant's own O, N, halogen, Si, B, Al or Zn species crowd only each other (but for O beside a halide or oxide precursor), and that all the rest crowd each other. In DFT's layers those groups do crowd each other. The assumption stands in for a real layer's defects and for reactions on top of it, so the groups' amounts can add up to more than a real face holds. One further run has a single group."}, "checks_against_measurements": ["This model missed our pass mark against published processes (70% of each outcome right, and temperatures within 50 K, better than guessing their median and 75% in order). So did an earlier version, whose cases guided its changes. It ran at its own doses, on flat faces, and is fitted to no case, but wasn't built blind to any. Growth counted, self-limited or not, at any temperature that the paper tried, unless one foreign solid stayed favoured. The figures are rev-vdW-DF2's. Its new cases are too few for a pass. Of 6 processes that grew the metal, it grew it in 3, but all of those are just old cases with one more dose. In 6 that grew an oxide or a nitride, it grew no metal, but nothing else either. For 7 precursors, its temperatures of decomposition were a mean 219 K from the published ones (42% of the absolute temperature; +162 K with its sign), or 120 K (23%; +40 K) if their carbon can become graphite, against 85 K for guessing their median. Many of the published ones are only upper bounds, and one is disputed. On the old cases, which are no test of the changes, it grew the metal in 19 of the 24 that did (RPBE in 4, and rev-vdW-DF2 in 2 if every adsorbate crowds every other), and wrongly in 3 of the 11 that didn't. It was off by 78 K (16%; +58 K) in 18 lowest reported temperatures of growth, against 47 K for guessing, and by 267 K (50%; +255 K) in 8 of decomposition, or 126 K (24%; +37 K) with graphite, against 86 K. Temperatures outside 50 to 650 °C count as those ends, and without graphite 9 of the 15 precursors didn't decompose below 650 °C. Most of the processes that grew the metal burn the ligands of Ru, Rh or Ir, and none confirms the model's growth from a chloride, or of a silicide or an aluminide.", "Against the tabulated enthalpies of 26 whole reactions of 12 precursors (halides, carbonyls and RuO₄), for each molecule of precursor, the mean absolute error was 1.57 eV (47% of the mean size) in rev-vdW-DF2, 1.59 (47%) in r²SCAN+rVV10, 1.94 (57%) in optB88-vdW and 1.76 (52%) in RPBE. Every one was too far uphill in every method, so the methods' spread doesn't show this error. VASP repeated three of them in all but RPBE, and was a further 0.05 to 0.36 eV uphill (2% to 13% of the error). In rev-vdW-DF2, 93 differences between them of over 0.3 eV (5.1 on average) were 15% off, and 95% had the right sign. So rev-vdW-DF2 missed our pass mark (0.5 eV and 15%). For 3 that burn two precursors' ligands, the mean absolute error was 5.53 eV (8.9% of the mean size) in rev-vdW-DF2, 4.46 (7.1%) in r²SCAN+rVV10, 5.67 (9.1%) in optB88-vdW and 4.88 (7.8%) in RPBE. So rev-vdW-DF2 missed our pass mark (the same).", "Against 15 barriers of small molecules on Ru, Rh, Ir and NiAl, derived from measurements (three are those of functionals that match molecular beams, one of them RPBE), the mean absolute error was 0.41 eV (46% of the mean size) in rev-vdW-DF2, 0.50 (55%) in r²SCAN+rVV10, 0.35 (39%) in optB88-vdW and 0.16 (18%) in RPBE. On average rev-vdW-DF2 put the 7 from the gas 0.56 eV (77%) too low, the 5 splittings on the surface 0.29 eV (31%) too low and the 3 recombinations 0.28 eV (22%) too high. In rev-vdW-DF2, 29 differences between them of over 0.2 eV (0.87 on average) were 58% off, and 86% had the right sign. So rev-vdW-DF2 missed our pass mark (0.2 eV and 25%, with differences under 50% off and 85% right in sign). RPBE met it. Trends between faces are barely tested. No measured case had a halogen, a precursor or a large ligand, or was on Mo or a silicide.", "Against 9 binding energies of H, O and small molecules on Ru, Rh and Ir, derived from measurements, the mean absolute error was 0.33 eV (29% of the mean size) in rev-vdW-DF2, 0.49 (43%) in r²SCAN+rVV10, 0.33 (29%) in optB88-vdW and 0.29 (25%) in RPBE. In rev-vdW-DF2, all of them were too strong. RPBE's error is mostly that of NH₃ and two alkanes, which it binds too weakly or not at all. In rev-vdW-DF2, 7 differences between them of over 0.2 eV (0.61 on average) were 25% off, and 100% had the right sign. So rev-vdW-DF2 missed our pass mark (0.2 eV and 25%, with differences under 50% off and 85% right in sign). Trends between faces are barely tested. No measured case had a halogen, a precursor or a large ligand, or was on Mo or a compound."], "this_network": {"fragments": 25, "steps": {"with a saddle": 25, "with no saddle on their lowest proposed path": 2, "with an estimated top": 5, "dropped, since a fragment of theirs falls apart by itself": 1}, "layers": 6}, "how_steps_are_given": "Each functional's list is the reaction energy and the barrier (electronic, in eV), and log10 of the rate constant per second at 200, 300 and 400 °C. All are for the bare face, and count from reactants that lie apart, so crowding changes them. A rate is the constant times each reactant's coverage, and a landing's is for one site at its dose's pressure. The bonds and the prefactor are rev-vdW-DF2's, and the prefactor goes with the electronic barrier at 300 °C. The lists of fastest steps rank only scissions, chosen transfers and desorption, and not additions or most other reverse steps, which may be faster.", "cycle": {"simulation": "rev-vdW-DF2's at 150 °C", "outcome": "self-limited growth, off the film's composition; a dose converts or removes nearly all of the main solid within reach, so the amounts may depend on that assumed depth", "its last cycle's balance for each Mo atom, to two figures, without traces but with side reactions, which an endless supply of gas can make huge": "MoI4(g) + 7 SiH2I2(g) → MoSi2(s) + 4 SiI4(g) + 0.98 SiI2(g) + 7 H2(g)", "doubt": "For its gases to leave at 150 °C, the model's crowding has to weaken their binding: SiI2's by at least 1.4 eV. On a real face they may stay, or react in another way.", "route": "One closed route along that cycle's net flows, for one unit of MoSi2. Others run beside it, so its net reaction needn't be the balance.", "net": {"reaction": "MoI4(g) + 6 SiH2I2(g) → MoSi2(s) + 4 SiI4(g) + 6 H2(g)", "electronic energy, and free energy at 200, 300 and 400 °C with each gas at 1 bar, in eV": {"rev-vdW-DF2": [-3.52, -4.39, -4.54, -4.7], "r²SCAN+rVV10": [-3.09, -3.96, -4.11, -4.27], "optB88-vdW": [-2.86, -3.74, -3.88, -4.04], "RPBE": [-2.2, -3.07, -3.22, -3.38]}, "agreement": "The functionals agree on the sign at 300 °C, where they differ by up to 1.32 eV, or 34% of its mean size.", "by_other_methods": {"about": "Enthalpy at 298 K, partly from measurement. The gases and the solid's free atoms are in each method, in Gaussians, with rev-vdW-DF2's vibrations. The atoms condense by their elements' measured enthalpies of sublimation (CRC Handbook, 2000), and a compound forms from its elements in rev-vdW-DF2. It has no spin–orbit coupling, whose lowering of a heavy atom would put deposition further downhill. No rate or simulation uses it. Against the tabulated enthalpies of 12 reductions of gaseous halides and oxides by H₂, the mean absolute error was 0.46 eV (20% of the mean size) in ωB97M-V, 0.55 (23%) in ωB97M(2) and 0.35 (15%) in CCSD(T). So ωB97M-V missed our pass mark (0.5 eV and 15%). On the 26 reactions by which the slabs' methods were checked, the mean absolute error was 0.72 eV (21% of the mean size) in ωB97M-V, 0.85 (25%) in ωB97M(2) and 0.32 (9.4%) in CCSD(T). On the 3 that burn ligands, the mean absolute error was 1.68 eV (2.7% of the mean size) in ωB97M-V, 1.68 (2.7%) in ωB97M(2) and 0.32 (2.1%) in CCSD(T) (on the 1 that gave a value). No scored case had Rh or Ir.", "enthalpy_at_25_°C_eV": {"CCSD(T)": -4.39, "ωB97M-V": -4.38, "ωB97M(2)": -3.95}}}, "doses": [{"dose": "MoI4", "sum": "MoI4(g) + 8/5 Si* → 1/5 Mo5Si3(s) + SiI4(g)", "steps": [{"step": "MoI4(g) → MoI4*", "rev-vdW-DF2": [-4.06, 0.0, 3.5, 3.5, 3.4], "r²SCAN+rVV10": [-3.8, 0.0, 3.5, 3.5, 3.4], "optB88-vdW": [-3.94, 0.0, 3.5, 3.5, 3.4], "RPBE": [-2.04, 0.0, 3.5, 3.5, 3.4]}, {"step": "MoI4* → MoI3* + I*, with no saddle by assumption", "note": "Many starts of MoI4* fell apart as they relaxed on the learned potential PET-MAD, so the simulation lets it split and rejoin with no saddle, beside any path that has one. DFT didn't test that.", "reaction_energy_eV": {"rev-vdW-DF2": -0.88, "r²SCAN+rVV10": -0.88, "optB88-vdW": -0.81, "RPBE": -0.79}}, {"step": "MoI3* → MoI2* + I*", "rev-vdW-DF2": [0.12, 0.26, 9.5, 9.9, 10.3], "r²SCAN+rVV10": [0.13, 0.29, 9.2, 9.7, 10.1], "optB88-vdW": [0.12, 0.23, 9.8, 10.2, 10.5], "RPBE": [-0.01, 0.2, 10.1, 10.4, 10.7], "bonds_at_the_saddle": "Mo–I 4.18 Å", "log10_prefactor": 12.2}, {"step": "MoI2* → MoI* + I*", "rev-vdW-DF2": [0.47, 0.5, 7.4, 8.3, 9.0], "r²SCAN+rVV10": [0.5, 0.54, 6.9, 7.9, 8.6], "optB88-vdW": [0.45, 0.47, 7.7, 8.6, 9.2], "RPBE": [0.22, 0.33, 9.2, 9.8, 10.2], "bonds_at_the_saddle": "Mo–I 3.88 Å", "log10_prefactor": 12.7}, {"step": "MoI* → Mo* + I*", "rev-vdW-DF2": [0.73, 0.9, 2.8, 4.5, 5.7], "r²SCAN+rVV10": [0.82, 0.95, 2.3, 4.0, 5.3], "optB88-vdW": [0.76, 0.91, 2.7, 4.4, 5.6], "RPBE": [0.89, 0.99, 1.9, 3.7, 5.0], "bonds_at_the_saddle": "Mo–I 3.90 Å", "log10_prefactor": 12.4}, {"step": "Mo* → Mo(s)", "reaction_energy_eV": {"rev-vdW-DF2": -1.19, "r²SCAN+rVV10": -1.27, "optB88-vdW": -1.19, "RPBE": -1.09}}, {"step": "1/2 Mo(s) + Si* → 1/2 MoSi2(s)", "times": "2", "reaction_energy_eV": {"rev-vdW-DF2": -0.33, "r²SCAN+rVV10": -0.4, "optB88-vdW": -0.3, "RPBE": -0.4}}, {"step": "5/7 MoSi2(s) → 1/7 Mo5Si3(s) + Si*", "times": "7/5", "reaction_energy_eV": {"rev-vdW-DF2": 0.2, "r²SCAN+rVV10": 0.25, "optB88-vdW": 0.17, "RPBE": 0.26}}, {"step": "Si* + I* → SiI*", "rev-vdW-DF2": [0.41, 0.57, 6.0, 7.1, 7.8], "r²SCAN+rVV10": [0.35, 0.51, 6.6, 7.6, 8.2], "optB88-vdW": [0.34, 0.57, 5.9, 7.0, 7.8], "RPBE": [0.11, 0.4, 7.8, 8.6, 9.1], "bonds_at_the_saddle": "Si–I 2.52 Å", "log10_prefactor": 12.1}, {"step": "SiI* + I* → SiI2*", "note": "Its lowest proposed path only rose, with no saddle, so the barrier is a lower bound for that path.", "rev-vdW-DF2": [-0.02, 0.0, 12.6, 12.6, 12.6], "r²SCAN+rVV10": [0.19, 0.23, 10.1, 10.6, 10.8], "optB88-vdW": [-0.04, 0.0, 12.8, 12.7, 12.7], "RPBE": [0.31, 0.35, 8.9, 9.5, 9.9], "log10_prefactor": 12.6}, {"step": "SiI2* + I* → SiI3*", "rev-vdW-DF2": [0.14, 0.3, 9.0, 9.5, 9.9], "r²SCAN+rVV10": [0.03, 0.21, 9.9, 10.3, 10.6], "optB88-vdW": [0.1, 0.27, 9.3, 9.8, 10.2], "RPBE": [-0.05, 0.13, 10.8, 11.0, 11.2], "bonds_at_the_saddle": "Si–I 3.35 Å", "log10_prefactor": 12.2}, {"step": "SiI3* + I* → SiI4*, with no saddle by assumption", "note": "Many starts of SiI4* fell apart as they relaxed on the learned potential PET-MAD, so the simulation lets it split and rejoin with no saddle, beside any path that has one. DFT didn't test that.", "reaction_energy_eV": {"rev-vdW-DF2": 0.56, "r²SCAN+rVV10": 0.56, "optB88-vdW": 0.56, "RPBE": 0.63}}, {"step": "SiI4* → SiI4(g)", "rev-vdW-DF2": [2.56, 2.56, -9.3, -4.7, -1.6], "r²SCAN+rVV10": [2.46, 2.46, -8.3, -3.9, -0.9], "optB88-vdW": [2.56, 2.56, -9.3, -4.8, -1.6], "RPBE": [0.92, 0.92, 8.1, 9.7, 10.7], "log10_prefactor": 17.7}]}, {"dose": "SiH2I2", "sum": "1/5 Mo5Si3(s) + 6 SiH2I2(g) → MoSi2(s) + 3 SiI4(g) + 6 H2(g) + 8/5 Si*", "steps": [{"step": "SiH2I2(g) → SiH2I2*", "times": "6", "rev-vdW-DF2": [-1.87, 0.0, 4.7, 4.6, 4.6], "r²SCAN+rVV10": [-1.96, 0.0, 4.7, 4.6, 4.6], "optB88-vdW": [-1.75, 0.0, 4.7, 4.6, 4.6], "RPBE": [-0.91, 0.0, 4.7, 4.6, 4.6]}, {"step": "SiH2I2* → SiHI2* + H*, with no saddle by assumption", "times": "6", "note": "Many starts of SiH2I2* fell apart as they relaxed on the learned potential PET-MAD, so the simulation lets it split and rejoin with no saddle, beside any path that has one. DFT didn't test that.", "reaction_energy_eV": {"rev-vdW-DF2": -0.21, "r²SCAN+rVV10": -0.08, "optB88-vdW": -0.24, "RPBE": 0.09}}, {"step": "SiHI2* → SiHI* + I*", "times": "6", "rev-vdW-DF2": [-0.04, 0.2, 10.7, 11.1, 11.3], "r²SCAN+rVV10": [-0.07, 0.22, 10.5, 10.9, 11.2], "optB88-vdW": [-0.02, 0.21, 10.6, 11.0, 11.3], "RPBE": [-0.07, 0.23, 10.4, 10.8, 11.1], "bonds_at_the_saddle": "Si–I 3.30 Å", "log10_prefactor": 12.8}, {"step": "SiHI* → SiI* + H*", "times": "6", "rev-vdW-DF2": [0.24, 0.24, 10.1, 10.6, 11.0], "r²SCAN+rVV10": [0.15, 0.15, 11.1, 11.5, 11.7], "optB88-vdW": [0.33, 0.33, 9.2, 9.9, 10.3], "RPBE": [0.08, 0.08, 11.8, 12.0, 12.2], "bonds_at_the_saddle": "Si–H 2.36 Å", "log10_prefactor": 12.8}, {"step": "SiI* → Si* + I*", "times": "3", "rev-vdW-DF2": [-0.41, 0.15, 10.8, 11.1, 11.3], "r²SCAN+rVV10": [-0.35, 0.16, 10.8, 11.1, 11.3], "optB88-vdW": [-0.34, 0.23, 10.0, 10.4, 10.7], "RPBE": [-0.11, 0.28, 9.4, 10.0, 10.3], "bonds_at_the_saddle": "Si–I 2.52 Å", "log10_prefactor": 12.5}, {"step": "1/7 Mo5Si3(s) + Si* → 5/7 MoSi2(s)", "times": "7/5", "reaction_energy_eV": {"rev-vdW-DF2": -0.2, "r²SCAN+rVV10": -0.25, "optB88-vdW": -0.17, "RPBE": -0.26}}, {"step": "SiI* + I* → SiI2*", "times": "3", "values": "as above"}, {"step": "SiI2* + I* → SiI3*", "times": "3", "values": "as above"}, {"step": "SiI3* + I* → SiI4*, with no saddle by assumption", "times": "3", "values": "as above"}, {"step": "SiI4* → SiI4(g)", "times": "3", "values": "as above"}, {"step": "2 H* → H2*", "times": "6", "rev-vdW-DF2": [-0.2, 0.04, 13.0, 13.1, 13.1], "r²SCAN+rVV10": [-0.16, 0.1, 13.0, 13.1, 13.1], "optB88-vdW": [-0.27, 0.0, 13.0, 13.1, 13.1], "RPBE": [-0.3, 0.0, 13.0, 13.1, 13.1], "bonds_at_the_saddle": "H–H 1.39 Å", "log10_prefactor": 13.4}, {"step": "H2* → H2(g)", "times": "6", "rev-vdW-DF2": [0.38, 0.38, 11.6, 12.2, 12.5], "r²SCAN+rVV10": [0.45, 0.45, 10.9, 11.5, 12.0], "optB88-vdW": [0.32, 0.32, 12.2, 12.6, 12.9], "RPBE": [0.16, 0.16, 13.0, 13.1, 13.1], "log10_prefactor": 15.5}]}]}, "competing_reactions": {"fastest_steps_of_each_reactant_and_ligand": {"MoI4*": [{"step": "MoI4* → MoI3* + I*, with no saddle by assumption", "values": "as above"}, {"step": "MoI4* → MoI3* + I*", "rev-vdW-DF2": [-0.88, 0.27, 9.9, 10.4, 10.8], "r²SCAN+rVV10": [-0.88, 0.3, 9.7, 10.2, 10.6], "optB88-vdW": [-0.81, 0.27, 10.0, 10.5, 10.9], "RPBE": [-0.79, 0.33, 9.3, 9.9, 10.3], "bonds_at_the_saddle": "Mo–I 3.29 Å", "log10_prefactor": 12.9}, {"step": "MoI4* + Si* → MoI3* + SiI*", "note": "Its top isn't a converged saddle, but is held where a learned potential's was.", "rev-vdW-DF2": [-0.47, 0.46, 7.8, 8.7, 9.3], "r²SCAN+rVV10": [-0.52, 0.5, 7.4, 8.3, 9.0], "optB88-vdW": [-0.47, 0.44, 8.1, 8.9, 9.5], "RPBE": [-0.67, 0.46, 7.9, 8.7, 9.3], "log10_prefactor": 12.8}, {"step": "MoI4* → MoI4(g)", "rev-vdW-DF2": [4.06, 4.06, -23.5, -16.2, -11.1], "r²SCAN+rVV10": [3.8, 3.8, -20.8, -14.0, -9.2], "optB88-vdW": [3.94, 3.94, -22.3, -15.2, -10.2], "RPBE": [2.04, 2.04, -2.1, 1.5, 4.0], "log10_prefactor": 19.5}], "SiH2I2*": [{"step": "SiH2I2* → SiHI2* + H*, with no saddle by assumption", "values": "as above"}, {"step": "SiH2I2* → SiHI2* + H*", "rev-vdW-DF2": [-0.21, 0.1, 12.4, 12.6, 12.7], "r²SCAN+rVV10": [-0.08, 0.14, 12.0, 12.2, 12.4], "optB88-vdW": [-0.24, 0.1, 12.4, 12.6, 12.7], "RPBE": [0.09, 0.1, 12.1, 12.4, 12.6], "bonds_at_the_saddle": "Si–H 2.18 Å", "log10_prefactor": 13.5}, {"step": "SiH2I2* → SiH2I* + I*", "rev-vdW-DF2": [-0.24, 0.15, 11.1, 11.3, 11.5], "r²SCAN+rVV10": [-0.08, 0.14, 11.2, 11.4, 11.6], "optB88-vdW": [-0.37, 0.16, 10.9, 11.2, 11.4], "RPBE": [-0.06, 0.19, 10.6, 11.0, 11.2], "bonds_at_the_saddle": "Si–I 2.93 Å", "log10_prefactor": 12.6}, {"step": "SiH2I2* → SiH2I2(g)", "rev-vdW-DF2": [1.87, 1.87, -2.1, 1.3, 3.6], "r²SCAN+rVV10": [1.96, 1.96, -3.1, 0.4, 2.9], "optB88-vdW": [1.75, 1.75, -0.8, 2.4, 4.5], "RPBE": [0.91, 0.91, 8.2, 9.8, 10.8], "log10_prefactor": 17.7}]}, "the_precursor_alone": {"about": "One dose and purge of the precursor on the clean face at 400 °C, in rev-vdW-DF2's simulation.", "gases_given_off_less_taken_up_per_nm2": {"I2(g)": 13000, "MoI4(g)": -6600, "I(g)": 5.2, "SiI4(g)": 2.6, "MoI3(g)": 0.012}, "left_on_each_nm2": {"I*": 5.8}, "one_of_its_routes": "MoI4(g) → Mo(s) + 2 I2(g)", "steps": [{"step": "MoI4(g) → MoI4*", "values": "as above"}, {"step": "MoI4* → MoI3* + I*, with no saddle by assumption", "values": "as above"}, {"step": "MoI3* → MoI2* + I*", "values": "as above"}, {"step": "MoI2* → MoI* + I*", "values": "as above"}, {"step": "MoI* → Mo* + I*", "values": "as above"}, {"step": "2 I* → I2(g)", "times": "2", "note": "No minimum was found for I2*, whose pieces stand for it.", "rev-vdW-DF2": [2.89, 2.89, -14.8, -9.5, -5.9], "r²SCAN+rVV10": [3.02, 3.02, -16.2, -10.7, -6.9], "optB88-vdW": [2.9, 2.9, -14.9, -9.6, -6.0], "RPBE": [2.05, 2.05, -5.8, -2.2, 0.4], "log10_prefactor": 15.8}, {"step": "Mo* → Mo(s)", "values": "as above"}]}, "by_thermodynamics": {"about": "Each reactant's most favourable overall reaction by itself or with the film, whatever its rate, among the calculated solids and this network's gases, by rev-vdW-DF2's free energy at 300 °C.", "MoI4": {"reaction": "3/4 Mo3Si(s) + MoI4(g) → 1/4 Mo5Si3(s) + 2 MoI2(s)", "electronic energy, and free energy at 200, 300 and 400 °C with each gas at 1 bar, in eV": {"rev-vdW-DF2": [-2.58, -1.39, -1.16, -0.93], "r²SCAN+rVV10": [-2.49, -1.3, -1.07, -0.84], "optB88-vdW": [-2.72, -1.53, -1.3, -1.07], "RPBE": [-0.89, 0.3, 0.53, 0.76]}, "agreement": "The functionals disagree on the sign at 300 °C, where they differ by up to 1.83 eV, or 180% of its mean size."}, "SiH2I2": {"reaction": "2 Mo3Si(s) + SiH2I2(g) → Mo5Si3(s) + MoI2(s) + H2(g)", "electronic energy, and free energy at 200, 300 and 400 °C with each gas at 1 bar, in eV": {"rev-vdW-DF2": [-1.28, -0.95, -0.88, -0.82], "r²SCAN+rVV10": [-1.36, -1.03, -0.96, -0.9], "optB88-vdW": [-1.31, -0.98, -0.91, -0.85], "RPBE": [-0.46, -0.13, -0.06, 0.0]}, "agreement": "The functionals agree on the sign at 300 °C, where they differ by up to 0.90 eV, or 128% of its mean size."}}, "decomposition_in_the_gas": {"method": "Single points in Gaussian bases in our DFT code, on PBE0-D3(BJ) structures, for the single steps that a search with the learned potential OrbMol-v2 found likeliest. Saddles have transition-state theory's rates, and bonds that break without one a ceiling, from rejoining at every collision. The rates are for 10 Pa of the vapour in 100 Pa of N2, and are forward ones alone, so less is lost where the products rejoin. Surfaces, chains and routes of several steps aren't counted, and can be far faster. Against 5 measured rates of silanes' and aluminium alkyls' eliminations at high pressure, the rates were off by a mean factor of 18.1 in ωB97M-V, 19.8 in PBE0-D3(BJ) and 86.0 in r²SCAN-D4. As free-energy barriers, in ωB97M-V, 8 differences between them of over 0.2 eV (0.68 on average) were 29% off, and 100% had the right sign. So ωB97M-V missed our pass mark (tenfold, with differences under 50% off and 85% right in sign). No transition metal's rate was checked, nor the slowing at low pressure. These rates aren't in the simulation.", "MoI4": {"fastest_at_400_°C": "MoI4 → MoI3 + I", "doubts": ["Some of these results are doubtful; see the notes after them."], "log10 of a ceiling on the calculated channels' forward rate per second at 200, 300 and 400 °C": {"ωB97M-V": [-5.8, -2.7, -0.6], "PBE0-D3(BJ)": [-8.7, -5.0, -2.5], "r²SCAN-D4": [-10.2, -6.2, -3.5], "ωB97M(2)": [-9.8, -5.8, -3.2], "CCSD(T)": [-8.4, -4.8, -2.3]}, "notes_on_the_results": {"doubts": ["ωB97M-V's energy of MoI4 → MoI3 + I is 27 kJ/mol below CCSD(T)'s 251 (both electronic), so the main value is unsure."]}}, "SiH2I2": {"fastest_at_400_°C": "SiH2I2 → SiHI + HI", "log10 of the calculated channels' forward rate per second at 200, 300 and 400 °C": {"ωB97M-V": [-13.2, -8.7, -5.7], "PBE0-D3(BJ)": [-14.2, -9.5, -6.2], "r²SCAN-D4": [-14.1, -9.3, -6.1], "ωB97M(2)": [-13.8, -9.3, -6.1], "CCSD(T)": [-13.5, -9.0, -5.8]}}}}, "simulated_growth": {"about": "Simulated every 25 °C. Growth is the metal's atoms a nm² in the last cycle, and counts from 0.15. It's unlimited, as in chemical vapour deposition, if it's over 30 or if a dose of the precursor by itself still deposits over a quarter as much after 200 to 1,900 s of it, on the shared steps, which lack any traps or routes that this cycle's add. That deposit may then still be changing, by tenfold or more. What one reactant deposits otherwise is named at about that share, and etching is a net loss of the metal. Such rates assume an endless supply of gas. Self-limited growth needn't be saturated, since the cycle may clear the residues that stop a reactant by itself. A window is where growth is self-limited, the metal's share of the deposit is within 9 at.% of the film's, the precursor doesn't go on depositing with its residues, and no foreign solid is named. One is named only if it's favoured at the end of every dose (in unlimited growth, of the precursor's), among the elements and the incomplete set of compounds, nearly all binary, that were calculated. The face also has to hold over one atom a nm² of each of its foreign elements, even if only in whole ligands, so a solid may be favoured within a window too. Of several, the one that gains most for each of its atoms is named, though another may be more stable. Where the cycles swing, and no solid passes that test in all of them, one that passes it in over half of them is named. All four functionals put every checked deposition from a halide, a carbonyl or RuO4 too far uphill, by about half of its enthalpy's mean size, so a lack of growth, or etching, may be false even where they agree.", "doubt": "Any metal from the precursor by itself grows at this compound face's rates, though it would soon cover the face, so such growth may be false. MoI3 leaves as fast as its vapour pressure in the model allows at 425 to 450 °C in r²SCAN+rVV10. That rate is an upper bound, and the pressure can be several powers of ten off, so any etching, onset or end of growth there is unsure. In rev-vdW-DF2 MoI4's dose is over 10,000 times its vapour pressure at 50 to 75 °C, so it would probably just condense there. The model doesn't let it, so any growth there may be false. In rev-vdW-DF2 at 150 to 275 °C a dose converts or removes nearly all of the main solid in the one layer within reach, so with a deeper reach it might go on.", "rev-vdW-DF2": {"°C": [100, 150, 200, 250, 300, 350, 400], "Mo in a cycle": [6.3, 13, 19, 56, 320, 1600, 6600], "Si in a cycle": [13, 26, 38, 110, 630, 3200, 13000], "Mo from the precursor alone": [0, 0.18, 3.6, 41, 300, 1600, 6600], "at_50_°C_where_the_cycles_give_no_growth": {"left_on_each_nm2": {"Si*": 11, "MoI3*": 2.3, "SiI*": 1.9, "MoI2*": 0.09}, "most_limiting_step": "MoI* → Mo* + I*, in the dose and purge of MoI4. Its barrier on the bare face is 0.90 eV. Made ten times faster both ways, it raises the growth a few cycles later from 0.043 to 0.34, the most of 17 tried that pile up no residue. Over the last 20 of 200 more cycles the mean growth is 0.34 with that haste, and 0.043 without. It makes a bare adatom, which real growth may not need."}}, "r²SCAN+rVV10": {"outcomes": {"50 to 125 °C": "no growth of Mo3Si", "150 to 175 °C": "self-limited growth, off the film's composition", "200 to 275 °C": "self-limited growth, off the film's composition; a dose converts or removes nearly all of the main solid within reach, so the amounts may depend on that assumed depth", "300 to 350 °C": "unlimited growth, off the film's composition, with solid MoI2 favoured; a dose converts or removes nearly all of the main solid within reach, so the amounts may depend on that assumed depth", "375 to 425 °C": "unlimited growth, off the film's composition, with solid MoI2 favoured", "450 to 650 °C": "unlimited growth, off the film's composition"}, "°C": [100, 150, 200, 250, 300, 350, 400], "Mo in a cycle": [0.0051, 0.67, 14, 17, 24, 78, 340], "Si in a cycle": [0.01, 1.4, 28, 33, 48, 160, 690], "Mo from the precursor alone": [0, 0.006, 0.054, 1.2, 10, 64, 330], "earlier_cycles_that_did_grow_where_the_last_doesn't,_if_ten_or_more": {"125 °C": 10}, "at_125_°C_where_the_cycles_give_no_growth": {"left_on_each_nm2": {"Si*": 11, "MoI3*": 2.3, "SiI*": 1.8}, "most_limiting_step": "MoI* → Mo* + I*, in the dose and purge of MoI4. Its barrier on the bare face is 0.95 eV. Made ten times faster both ways, it raises the growth a few cycles later from 0.12 to 0.86, the most of 16 tried that pile up no residue. Over the last 20 of 200 more cycles the mean growth is 0.86 with that haste, and 0.12 without. It makes a bare adatom, which real growth may not need."}}, "optB88-vdW": {"outcomes": {"50 °C": "no growth of Mo3Si", "75 to 125 °C": "self-limited growth, off the film's composition", "150 to 225 °C": "self-limited growth, off the film's composition; a dose converts or removes nearly all of the main solid within reach, so the amounts may depend on that assumed depth", "250 to 300 °C": "unlimited growth, off the film's composition, with solid MoI2 favoured; a dose converts or removes nearly all of the main solid within reach, so the amounts may depend on that assumed depth", "325 to 450 °C": "unlimited growth, off the film's composition, with solid MoI2 favoured", "475 to 650 °C": "unlimited growth, off the film's composition"}, "°C": [100, 150, 200, 250, 300, 350, 400], "Mo in a cycle": [6.1, 12, 16, 32, 150, 750, 3200], "Si in a cycle": [12, 25, 33, 64, 300, 1500, 6500], "Mo from the precursor alone": [0, 0.056, 1.3, 17, 130, 740, 3200], "at_50_°C_where_the_cycles_give_no_growth": {"left_on_each_nm2": {"Si*": 5.8, "SiI*": 3.6, "MoI3*": 2.1, "MoI2*": 0.35}, "most_limiting_step": "MoI* → Mo* + I*, in the dose and purge of MoI4. Its barrier on the bare face is 0.91 eV. Made ten times faster both ways, it raises the growth a few cycles later from 0.12 to 0.44, the most of 13 tried that pile up no residue. Over the last 20 of 200 more cycles the mean growth is 0.44 with that haste, and 0.12 without. It makes a bare adatom, which real growth may not need."}}, "RPBE": {"outcomes": {"50 °C": "no growth of Mo3Si", "75 to 100 °C": "self-limited growth, off the film's composition", "125 to 150 °C": "self-limited growth, off the film's composition; a dose converts or removes nearly all of the main solid within reach, so the amounts may depend on that assumed depth", "175 to 225 °C": "unlimited growth, off the film's composition; a dose converts or removes nearly all of the main solid within reach, so the amounts may depend on that assumed depth", "250 to 650 °C": "unlimited growth, off the film's composition"}, "°C": [100, 150, 200, 250, 300, 350, 400], "Mo in a cycle": [3.6, 13, 38, 250, 1500, 6100, 18000], "Si in a cycle": [7.2, 26, 76, 510, 2900, 12000, 36000], "Mo from the precursor alone": [0.064, 2.2, 27, 240, 1500, 6100, 18000], "where_the_layer_swings_from_cycle_to_cycle_so_that_the_last_ones'_mean_is_given": "50 °C", "at_50_°C_where_the_cycles_give_no_growth": {"left_on_each_nm2": {"SiI*": 6.1, "MoI*": 5.0, "Si*": 0.66, "MoI2*": 0.15}}}, "rev-vdW-DF2, if every adsorbate crowds every other": {"50 °C": "no growth of Mo3Si, with solid MoI2 favoured", "75 to 125 °C": "no growth of Mo3Si", "150 to 175 °C": "self-limited growth, off the film's composition", "200 to 225 °C": "unlimited growth, off the film's composition", "250 °C": "unlimited growth, off the film's composition, with solid MoI2 favoured; a dose converts or removes nearly all of the main solid within reach, so the amounts may depend on that assumed depth", "275 to 325 °C": "unlimited growth, off the film's composition, with solid MoI2 favoured", "350 to 650 °C": "unlimited growth, off the film's composition"}, "rev-vdW-DF2, if a metal atom can join or leave the film with one halogen, as at a kink": {"50 to 75 °C": "self-limited growth, off the film's composition", "100 °C": "unlimited growth, off the film's composition, with solid MoI2 favoured; a dose converts or removes nearly all of the main solid within reach, so the amounts may depend on that assumed depth", "125 to 425 °C": "unlimited growth, off the film's composition, with solid MoI2 favoured", "450 to 650 °C": "unlimited growth, off the film's composition"}}, "one_simulated_cycle": {"about": "Cycle 4 of rev-vdW-DF2's simulation at 150 °C, on each nm². Only the largest amounts are given.", "doses": [{"dose": "MoI4", "gases_given_off_less_taken_up": {"MoI4(g)": -13, "SiI4(g)": 9.7, "SiI2(g)": 3.1, "I2(g)": 0.017}, "left_after_its_purge": {"SiI3*": 2.5, "MoI3*": 2.2, "MoI2*": 0.11, "I*": 0.054}, "change_in_solids": {"MoSi2(s)": -5.0, "Mo5Si3(s)": 3.5, "Mo3Si(s)": 0.16}}, {"dose": "SiH2I2", "gases_given_off_less_taken_up": {"SiH2I2(g)": -92, "H2(g)": 92, "SiI4(g)": 43, "SiI2(g)": 9.8}, "left_after_its_purge": {"Si*": 16, "MoI3*": 2.2, "I*": 0.14, "MoI2*": 0.12}, "change_in_solids": {"MoSi2(s)": 18, "Mo5Si3(s)": -3.5, "Mo3Si(s)": -0.16}}]}, "simulated_window_up_to_400_°C": {"rev-vdW-DF2": "none", "r²SCAN+rVV10": "none", "optB88-vdW": "none", "RPBE": "none", "agreement": "No functional has one.", "rev-vdW-DF2, if every adsorbate crowds every other": "none", "rev-vdW-DF2, if a metal atom can join or leave the film with one halogen, as at a kink": "none", "self-limited growth, without the window's other conditions": {"rev-vdW-DF2": "75 to 200 °C", "r²SCAN+rVV10": "150 to 275 °C", "optB88-vdW": "75 to 225 °C", "RPBE": "75 to 150 °C"}}}